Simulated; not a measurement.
{"formula": "BaBiO3", "space_group": "P2_1/c", "property": "orbital make-up of the electronic states", "method": {"name": "r²SCAN, with Löwdin's projections of the states", "program": "our DFT code", "known_error": "In our tests on 61 crystals, our DFT code and VASP agreed within 0.05 eV on a centre and 1 point on a share nine times in ten, but another choice of orbitals often changes a share by 10 to 60% of itself, and typically moves a centre by 0.1 eV, or by 0.3 for an early metal's d and 0.7 for a metal's p."}, "notes": ["Our DFT code projects the states on free atoms' orbitals, made orthogonal by Löwdin's method, and our own script averages over energy, so counts and shares are approximate.", "A shell's centre is the mean energy of the middle 80% of its filled states, over all its element's atoms, and its marks are the means around their 10% and 90% points. Its count includes its share of the bonds, so a formally empty shell has one too.", "What a shell has below the lowest energy that is counted, as in the 2s bands of N, O and F, is left out, so its count can be short.", "Energies are from the valence-band top, and states are counted down to −12 eV, or −17 for Ba 5p and Bi 6s. A shell may have gaps between its marks, so its centre is a mean and needn't be a level. Weight in a distant band can pull a mark far out, and the centre too.", "The shares of the highest filled and the lowest empty state are means over any states that are degenerate with them. Those within 0.3 eV can differ, since a flatter band nearby can outweigh that state.", "The rest of the states lies in shells that aren't named, such as most elements' outer s, or in no orbital, as between the atoms. Most metals' empty p shells aren't projected on, so their neighbours' counts and shares take in part of that weight.", "The empty d shell of Ba is projected on for the shares, and not for the counts.", "The d shell of Ba is wide enough to take in part of the neighbours' states, so its weight in the filled states can be too high.", "These states are calculated without spin–orbit coupling, which would split Ba 5p and Bi 6p."], "caution": "The crystal's structure or ground state is in some doubt; see the notes after the results.", "structure": {"cell": {"a": 6.2, "b": 6.155, "c": 10.645, "beta": 125.31}, "sites": [["Ba", "4e", 0.243, 0.0103, 0.7491], ["Bi", "2a", 0, 0, 0], ["Bi", "2d", 0.5, 0, 0.5], ["O", "4e", 0.187, 0.2455, 0.461], ["O", "4e", 0.2127, 0.7295, 0.4616], ["O", "4e", 0.3102, 0.0071, 0.2395]], "relaxed_in": "r²SCAN", "starting_structure": "a measured one from the Crystallography Open Database"}, "values": {"filled_shells": {"Ba 5p": {"electrons_per_atom": 5.9, "centre_eV": -11.94, "lower_mark_eV": -12.1, "upper_mark_eV": -11.5}, "Bi 6s": {"electrons_per_atom": 1.4, "centre_eV": -8.96, "lower_mark_eV": -11.2, "upper_mark_eV": -1.5}, "Bi 6p": {"electrons_per_atom": 1.2, "centre_eV": -4.73, "lower_mark_eV": -6.7, "upper_mark_eV": -2.9}, "O 2p": {"electrons_per_atom": 5.1, "centre_eV": -2.83, "lower_mark_eV": -5.7, "upper_mark_eV": -1.7}}, "shares_within_0.3_eV_of_the_valence_band_top_percent": {"O 2p": 71, "Bi 6s": 22, "Bi 6p": 2, "Ba 5d": 1, "the rest": 4}, "shares_within_0.3_eV_of_the_conduction_band_bottom_percent": {"O 2p": 44, "Bi 6s": 26, "Bi 6p": 19, "Ba 5d": 1, "the rest": 9}, "shares_of_the_highest_filled_state_percent": {"O 2p": 72, "Bi 6s": 22, "Bi 6p": 2, "Ba 5d": 1, "the rest": 4}, "shares_of_the_lowest_empty_state_percent": {"O 2p": 43, "Bi 6s": 26, "Bi 6p": 20, "Ba 5d": 2, "the rest": 9}}, "ground_state": {"method": "r²SCAN", "program": "our DFT code", "energy_above_hull_meV_per_atom": 0, "magnetic_order": "none"}, "notes_on_the_results": {"notes": ["The highest energy at which Ba 5p holds most of the states is −11.74 eV, with no empty range between that and the next filled states.", "The remaining notes are on the crystal's structure and ground state.", "In r²SCAN, a gap as narrow as this crystal's is often half the real one, or less."]}, "run_times": {"this_property": ["Our DFT code, r²SCAN single point with density of states, 2 runs (20 atoms, 100 k-points, 567-point k-mesh for the density of states): 43 to 77 s each on 16 vCPUs (AMD EPYC).", "Of these, the runs added for the analysis of the shells used 21 vCPU-minutes.", "Of these, the runs added for the analysis of the band edges used 11 vCPU-minutes."]}}